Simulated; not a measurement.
{"formula": "Li2TcO3", "space_group": "C2/c", "property": "magnetic ground state among collinear orders", "method": {"name": "r²SCAN", "program": "dft", "known_error": "On insulators without a U in our tests, it told rightly whether a magnet has a net moment or is an antiferromagnet in 124 of 135, missed measured ordered moments by 0.4 μB on average, and gave an order to 9 of 22 that really have none. Its competing phases and elements may have used any of our builds. Put on one zero, their energies agreed within 0.13 meV per atom in nine of ten, but about one magnetic run in fifty ended in another state."}, "notes": ["The moments are spins alone, and a site's is that within a sphere whose radius is about 0.4 of its atom's shortest bond. That holds only a third to three quarters of a 4d or 5d ion's spin.", "A label such as Tc1 counts that element's sites, in the structure's order."], "caution": "Some of these results are doubtful; see the notes after them.", "values": {"magnetic_order": "antiferromagnetic", "kind_of_order_is_decided_in_this_method": true, "net_moment_μB_per_formula_unit": 0.0, "site_moments_μB": {"Tc1": [1.26, -1.26], "Tc2": [1.27, -1.27], "O2": [0.11, -0.11], "O3": [0.12, -0.12]}, "list_of_orders": [{"order": "the ground state's order (spins opposed in all of the Tc1–Tc2 pairs at 2.52 Å, none at 3.08 Å and all of the Tc2–Tc2 pairs at 5.09 Å)", "energy_meV_per_magnetic_atom": -194}, {"order": "spins opposed in all of the Tc1–Tc2 pairs at 2.52 Å, none at 3.08 Å and half of the Tc2–Tc2 pairs at 5.09 Å", "energy_meV_per_magnetic_atom": -193}, {"order": "spins opposed in all of the Tc1–Tc2 pairs at 2.52 Å, none at 3.08 Å and none of the Tc2–Tc2 pairs at 5.09 Å", "energy_meV_per_magnetic_atom": -193}, {"order": "parallel spins", "energy_meV_per_magnetic_atom": 0}]}, "structure": {"cell": {"a": 5.153, "b": 8.43, "c": 9.939, "beta": 99.67}, "sites": [["Li", "4c", 0.25, 0.25, 0], ["Li", "4e", 0, 0.584, 0.25], ["Li", "8f", 0.2295, 0.4182, 0.4949], ["Tc", "4e", 0, 0.2323, 0.25], ["Tc", "4e", 0, 0.9335, 0.25], ["O", "8f", 0.1247, 0.0836, 0.1193], ["O", "8f", 0.1369, 0.4107, 0.1373], ["O", "8f", 0.1386, 0.244, 0.6379]], "relaxed_in": "r²SCAN", "starting_structure": "a calculated one from the Materials Project"}, "ground_state": {"method": "r²SCAN", "program": "dft", "energy_above_hull_meV_per_atom": 10}, "notes_on_the_results": {"notes": ["By their coarse meshes of k-points, the list's energies can be several meV off.", "The crystal lies 10 meV per atom above another structure of this formula, one from our own calculations in space group C2/m.", "Spins are opposed in all of the Tc1–Tc2 pairs at 2.52 Å and in none at 3.08 Å. The spins form (010) layers 1.1 to 1.5 Å apart, three up and three down.", "This is the lowest state found from 33 collinear starts. The list's distances and energies, per Tc, are from rougher runs with fewer k-points, on one structure close to the final one. With the two compared states relaxed and with the full k-points, this state lies 171 meV per Tc below parallel spins. The list leaves out further states, from −186 up.", "Parallel spins gain 11.0 meV per Tc when they are relaxed from the opposed order's symmetrised structure, with the net moment held at 12 μB in the primitive cell, instead of the 8.0 that they had reached freely. That shifts atoms by up to 0.16 Å, and the gain includes any tilts or other moves that come with it. The comparison of the orders is with that state.", "Without a U, the gap in r²SCAN of a compound with moments on an open d shell can be several times too narrow."]}}